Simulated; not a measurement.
{"material": "C2/m NbAs₂(20-1) on P4/nmm Ta₂Se(001)", "family": "joints between two conductors", "design": {"substrate": "Ta2Se", "film": "NbAs2", "fit": 1}, "method": "One abrupt interface between two stoichiometric slabs in vacuum, at 0 K, with the film strained to the substrate. Indices are on the axes of each space group's standard setting. Each crystal was relaxed beforehand in r²SCAN+rVV10 in VASP. The learned potential PET-MAD ranked its faces and endings, and with D3 chose the arrangement, and but for magnetic metals and some other magnets set the film's thinning and inner displacements and each slab's far face, which DFT holds as they are. r²SCAN+rVV10 in our DFT code (PAW, 480 eV, dipole correction) relaxed up to 6 Å on each side of the interface, and the same atoms of each slab alone, for up to three pairs of endings. The values are those of the pair with the highest work of separation less the cost of its two cuts, which is the potential's less what the bare slabs gain in DFT.", "check_against_measurements": {"summary": "The works were compared with published values for 30 pairs. The 6 pairs of solid elements, whose values rest on estimated surface energies, were 0.27 J/m² off (root mean square), but the 24 of a metal on a carbide, nitride or boride, mostly measured as liquid drops and then raised by 28% (the median by which the solid metals' calculated surface energies exceed their liquids' measured surface tensions), were 1.3 J/m² too high on average, and their differences hardly beat predicting none (1.15 against 1.26 J/m²). The work functions of 41 faces, nearly all of elements, were 0.31 eV off, and 0.11 eV too low on average. Works between other compounds, and the distance, are unchecked. About a fifth of the library was added after this comparison: most of its magnets, ordered alloys and semimetals, every crystal of over 24 atoms, and those with Pr, Nd or a noble gas.", "properties": {"work of separation": {"bar": "missed, with an error in a change of 1.18 J/m², against a bar of 0.45 and 1.44 for predicting no change", "least_change_taken_as_resolved": "1.45 J/m²"}, "contact potential": {"bar": "missed, with an error in a change of 0.41 eV, against a bar of 0.30 and 0.82 for predicting no change", "least_change_taken_as_resolved": "0.45 eV"}}}, "warnings": ["Nothing tests how far the two crystals would react in time, or whether this interface could be grown. Other faces, endings or oxygen contents can give very different values."], "caution": "Some of these results are doubtful; see the notes after them.", "substrate": {"formula": "Ta2Se", "space_group": "P4/nmm", "lattice_lengths_A": [3.366, 3.366, 9.98], "face": "(001)", "cells_in_the_ending": 1, "outer_planes_before_relaxing": "Se, Ta at 1.2 Å, Ta at 2.8 Å", "on_the_relaxed_bare_face": "each element's outermost atom lies at a depth of 0.0 Å for Se and 1.2 Å for Ta", "bare_work_function_eV": 3.74}, "film": {"formula": "NbAs2", "space_group": "C2/m", "lattice_lengths_A": [9.362, 3.405, 7.82], "face": "(20-1)", "cells_in_the_ending": 1, "outer_planes_before_relaxing": "As₂, Nb at 0.8 Å, Nb at 1.9 Å, As₂ at 2.6 Å", "on_the_relaxed_bare_face": "each element's outermost atom lies at a depth of 0.0 Å for As and 0.8 Å for Nb", "note": "The lattice lengths are the unstrained crystal's, and the bare levels the strained film's.", "bare_work_function_eV": 5.19}, "fit": "2 cells of NbAs₂(20-1) on 4 of Ta₂Se(001), with [010] along [100], in 45.3 Å² and 84 atoms; the film is strained by −1.1% and −1.8% in the plane and +0.9% along its normal", "values": {"work_of_separation_J_per_m2": 0.75, "shortest_distance_across_A": 3.09, "contact_potential_eV": 1.45}, "standard_errors": {}, "definitions": {"work_of_separation_J_per_m2": "The energy to part the interface into two relaxed slabs, with the film still strained.", "shortest_distance_across_A": "The shortest distance between an atom of the substrate and one of the film.", "contact_potential_eV": "The film's work function less the substrate's, on the bare faces that join."}, "search": ["the learned potential PET-MAD, with D3's dispersion, relaxed 32 placings, and has a work of separation of 0.85 J/m² for this one", "Ta₂Se ends, before relaxing and in one cell of its face, in Se, Ta at 1.2 Å, Ta at 2.8 Å", "NbAs₂ ends, before relaxing and in one cell of its face, in As₂, Nb at 0.8 Å, Nb at 1.9 Å, As₂ at 2.6 Å"], "other_endings": [], "bonding": "shortest distance across 3.09 Å (As–Se, the film's atom first); contacts within 1.17 times their covalent radii and 0.7 Å of both atoms' shortest: none", "structure": {"cell_A": [[3.366, 0.0, 0.0], [0.0, 13.466, 0.0], [0.0, 0.0, 44.8]], "symbols": "Se Ta Ta Ta Ta Se Se Ta Ta Ta Ta Se Se Ta Ta Ta Ta Se Se Ta Ta Ta Ta Se Se Ta Ta Ta Ta Se Se Ta Ta Ta Ta Se Se Ta Ta Ta Ta Se Se Ta Ta Ta Ta Se As As Nb Nb As As As As Nb Nb As As As As Nb Nb As As As As Nb Nb As As As As Nb Nb As As As As Nb Nb As As", "substrate_atoms": 48, "positions_from_the_learned_potential_A": [[3.36, 1.69, 6.58], [1.68, 13.46, 7.79], [0.0, 1.68, 9.39], [1.68, 0.0, 10.91], [0.0, 1.68, 12.54], [1.68, 0.0, 13.75], [0.0, 1.68, 16.52], [1.68, 0.0, 17.74], [0.0, 1.68, 19.37], [1.68, 13.43, 20.89], [3.36, 1.68, 22.44], [1.68, 0.07, 23.69], [3.36, 5.05, 6.58], [1.68, 3.36, 7.79], [0.0, 5.05, 9.39], [1.68, 3.37, 10.91], [0.0, 5.05, 12.54], [1.68, 3.37, 13.75], [0.0, 5.05, 16.52], [1.68, 3.37, 17.74], [0.0, 5.05, 19.37], [1.68, 3.37, 20.83], [3.36, 5.06, 22.45], [1.68, 3.37, 23.6], [3.36, 8.42, 6.58], [1.68, 6.73, 7.79], [0.0, 8.42, 9.39], [1.68, 6.73, 10.91], [0.0, 8.42, 12.54], [1.68, 6.73, 13.75], [0.0, 8.42, 16.52], [1.68, 6.73, 17.74], [0.0, 8.42, 19.37], [1.68, 6.75, 20.86], [3.36, 8.44, 22.53], [1.68, 6.71, 23.66], [3.36, 11.78, 6.58], [1.68, 10.1, 7.79], [0.0, 11.78, 9.39], [1.68, 10.1, 10.91], [0.0, 11.78, 12.54], [1.68, 10.1, 13.75], [0.0, 11.78, 16.52], [1.68, 10.1, 17.74], [0.0, 11.78, 19.37], [1.68, 10.12, 20.93], [3.37, 11.76, 22.69], [1.68, 10.04, 23.85], [0.0, 12.01, 38.22], [0.0, 2.34, 38.03], [1.68, 0.44, 37.4], [0.0, 4.37, 36.28], [1.69, 2.43, 35.69], [0.0, 13.08, 35.47], [1.69, 11.38, 33.58], [1.69, 1.8, 33.36], [0.0, 13.32, 32.75], [1.69, 3.8, 31.63], [0.01, 1.86, 31.02], [1.69, 12.47, 30.78], [1.69, 4.04, 28.95], [0.0, 1.2, 28.69], [1.69, 12.74, 28.04], [0.0, 3.23, 27.04], [1.69, 1.34, 26.4], [0.0, 11.83, 26.11], [1.68, 5.28, 38.22], [1.69, 9.08, 38.03], [3.37, 7.17, 37.4], [1.69, 11.1, 36.28], [0.0, 9.16, 35.69], [1.69, 6.35, 35.47], [0.0, 4.65, 33.58], [0.0, 8.53, 33.36], [1.69, 6.59, 32.75], [0.0, 10.54, 31.63], [1.69, 8.6, 31.02], [0.0, 5.76, 30.82], [0.0, 10.78, 28.87], [1.68, 7.98, 28.67], [0.0, 6.02, 28.14], [1.68, 9.95, 26.94], [0.0, 8.04, 26.34], [1.69, 5.12, 26.3]], "relaxed_positions_A": [[3.36, 1.69, 6.58], [1.68, 13.46, 7.79], [0.0, 1.68, 9.39], [1.68, 0.0, 10.91], [0.0, 1.68, 12.54], [1.68, 0.0, 13.75], [0.0, 1.68, 16.52], [1.68, 0.0, 17.74], [0.0, 1.68, 19.37], [1.68, 13.45, 20.89], [3.37, 1.67, 22.49], [1.68, 0.03, 23.74], [3.36, 5.05, 6.58], [1.68, 3.36, 7.79], [0.0, 5.05, 9.39], [1.68, 3.37, 10.91], [0.0, 5.05, 12.54], [1.68, 3.37, 13.75], [0.0, 5.05, 16.52], [1.68, 3.37, 17.74], [0.0, 5.05, 19.37], [1.68, 3.36, 20.87], [3.37, 5.06, 22.49], [1.68, 3.37, 23.7], [3.36, 8.42, 6.58], [1.68, 6.73, 7.79], [0.0, 8.42, 9.39], [1.68, 6.73, 10.91], [0.0, 8.42, 12.54], [1.68, 6.73, 13.75], [0.0, 8.42, 16.52], [1.68, 6.73, 17.74], [0.0, 8.42, 19.37], [1.68, 6.75, 20.88], [3.37, 8.41, 22.57], [1.68, 6.7, 23.75], [3.36, 11.78, 6.58], [1.68, 10.1, 7.79], [0.0, 11.78, 9.39], [1.68, 10.1, 10.91], [0.0, 11.78, 12.54], [1.68, 10.1, 13.75], [0.0, 11.78, 16.52], [1.68, 10.1, 17.74], [0.0, 11.78, 19.37], [1.68, 10.1, 20.92], [3.37, 11.77, 22.6], [1.68, 10.07, 23.82], [0.0, 12.07, 38.45], [0.0, 2.41, 38.25], [1.68, 0.5, 37.62], [0.0, 4.43, 36.51], [1.69, 2.49, 35.91], [0.0, 13.14, 35.69], [1.69, 11.45, 33.81], [1.69, 1.86, 33.59], [0.0, 13.39, 32.97], [1.69, 3.87, 31.85], [0.01, 1.93, 31.24], [1.69, 12.55, 31.02], [1.69, 4.13, 29.14], [0.0, 1.26, 28.88], [1.69, 12.79, 28.28], [0.0, 3.3, 27.24], [1.69, 1.41, 26.56], [0.0, 11.91, 26.33], [1.69, 5.34, 38.45], [1.69, 9.14, 38.25], [3.37, 7.24, 37.62], [1.69, 11.17, 36.51], [0.0, 9.23, 35.91], [1.69, 6.41, 35.69], [0.0, 4.71, 33.81], [0.0, 8.59, 33.59], [1.69, 6.65, 32.97], [0.0, 10.6, 31.85], [1.69, 8.66, 31.24], [0.0, 5.83, 31.04], [0.0, 10.83, 29.09], [1.69, 8.03, 28.87], [0.0, 6.09, 28.34], [1.69, 10.0, 27.15], [0.0, 8.11, 26.43], [1.69, 5.22, 26.46]], "largest_force_eV_per_A": 0.068}, "notes_on_the_results": {"warnings": ["NbAs₂ has few states at its Fermi level, which its faces, strain or doping can therefore move, and it's calculated without spin–orbit coupling."]}, "run_times": ["structure search with the learned potential PET-MAD and D3 (84 atoms): 124 s on 16 vCPUs (AMD EPYC).", "r²SCAN+rVV10 relaxation of a slab in our DFT code, 3 runs (36 to 84 atoms): 47 to 1,143 s each on 16 vCPUs (AMD EPYC, Intel Xeon).", "r²SCAN+rVV10 single point of a slab in our DFT code (84 atoms): 288 s on 60 vCPUs (AMD EPYC).", "r²SCAN+rVV10 single point of a slab in our DFT code, 2 runs (36 to 48 atoms): 109 to 201 s each on 16 vCPUs (Intel Xeon)."]}